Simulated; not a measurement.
{"material": "P6₃/mcm Y₅Si₃(10-10) on Fm-3m TiN(100)", "family": "joints between two conductors", "design": {"substrate": "TiN", "film": "Y5Si3", "fit": 1}, "method": "One abrupt interface between two stoichiometric slabs in vacuum, at 0 K, with the film strained to the substrate. Indices are on the axes of each space group's standard setting. Each crystal was relaxed beforehand in r²SCAN+rVV10 in VASP. The learned potential PET-MAD ranked its faces and endings, and with D3 chose the arrangement, and but for magnetic metals and some other magnets set the film's thinning and inner displacements and each slab's far face, which DFT holds as they are. r²SCAN+rVV10 in our DFT code (PAW, 480 eV, dipole correction) relaxed up to 6 Å on each side of the interface, and the same atoms of each slab alone, for up to three pairs of endings. The values are those of the pair with the highest work of separation less the cost of its two cuts, which is the potential's less what the bare slabs gain in DFT.", "check_against_measurements": {"summary": "The works were compared with published values for 30 pairs. The 6 pairs of solid elements, whose values rest on estimated surface energies, were 0.27 J/m² off (root mean square), but the 24 of a metal on a carbide, nitride or boride, mostly measured as liquid drops and then raised by 28% (the median by which the solid metals' calculated surface energies exceed their liquids' measured surface tensions), were 1.3 J/m² too high on average, and their differences hardly beat predicting none (1.15 against 1.26 J/m²). The work functions of 41 faces, nearly all of elements, were 0.31 eV off, and 0.11 eV too low on average. Works between other compounds, and the distance, are unchecked. About a fifth of the library was added after this comparison: most of its magnets, ordered alloys and semimetals, every crystal of over 24 atoms, and those with Pr, Nd or a noble gas.", "properties": {"work of separation": {"bar": "missed, with an error in a change of 1.18 J/m², against a bar of 0.45 and 1.44 for predicting no change", "least_change_taken_as_resolved": "1.45 J/m²"}, "contact potential": {"bar": "missed, with an error in a change of 0.41 eV, against a bar of 0.30 and 0.82 for predicting no change", "least_change_taken_as_resolved": "0.45 eV"}}}, "warnings": ["Nothing tests how far the two crystals would react in time, or whether this interface could be grown. Other faces, endings or oxygen contents can give very different values."], "substrate": {"formula": "TiN", "space_group": "Fm-3m", "lattice_lengths_A": [4.233, 4.233, 4.233], "face": "(100)", "cells_in_the_ending": 1, "outer_planes_before_relaxing": "TiN, TiN at 2.1 Å", "on_the_relaxed_bare_face": "each element's outermost atom lies at a depth of 0.0 Å for N and 0.2 Å for Ti", "bare_work_function_eV": 2.82}, "film": {"formula": "Y5Si3", "space_group": "P6_3/mcm", "lattice_lengths_A": [8.437, 8.437, 6.378], "face": "(10-10)", "cells_in_the_ending": 1, "outer_planes_before_relaxing": "Y₂, Y₂ at 0.7 Å, Si₂ at 1.1 Å, Si₂ at 2.6 Å", "on_the_relaxed_bare_face": "each element's outermost atom lies at a depth of 0.0 Å for Y and 0.8 Å for Si", "note": "The lattice lengths are the unstrained crystal's, and the bare levels the strained film's.", "bare_work_function_eV": 3.0}, "fit": "2 cells of Y₅Si₃(10-10) on 12 of TiN(100), with [1-210] along [010], in 107.5 Å² and 208 atoms; the film is strained by +0.3% and −0.4% in the plane and +0.1% along its normal", "values": {"work_of_separation_J_per_m2": 1.68, "shortest_distance_across_A": 2.31, "contact_potential_eV": 0.18}, "standard_errors": {}, "definitions": {"work_of_separation_J_per_m2": "The energy to part the interface into two relaxed slabs, with the film still strained.", "shortest_distance_across_A": "The shortest distance between an atom of the substrate and one of the film.", "contact_potential_eV": "The film's work function less the substrate's, on the bare faces that join."}, "search": ["the learned potential PET-MAD, with D3's dispersion, relaxed 30 placings of 3 pairs of endings, and has a work of separation of 1.67 J/m² for this one", "TiN ends, before relaxing and in one cell of its face, in TiN, TiN at 2.1 Å", "Y₅Si₃ ends, before relaxing and in one cell of its face, in Y₂, Y₂ at 0.7 Å, Si₂ at 1.1 Å, Si₂ at 2.6 Å"], "other_endings": ["in the same DFT with Y₅Si₃ ending in Si₂, Y₂ at 0.4 Å, Y₂ at 1.1 Å, Y₂Si₂ at 2.9 Å, which ranks 0.30 J/m² behind: contact potential +1.52 eV and work of separation 1.39 J/m², with a bare work function of 4.34 eV for Y₅Si₃ and Si–N nearest across (its joined cell's furthest atom, of Y, moved 0.49 Å)", "in the same DFT with Y₅Si₃ ending in Y₂Si₂, Y₂ at 1.8 Å, Y₂ at 2.4 Å, Si₂ at 2.9 Å, which ranks 0.35 J/m² behind: contact potential +0.26 eV and work of separation 1.32 J/m², with a bare work function of 3.09 eV for Y₅Si₃ and Y–N nearest across (its joined cell's furthest atom, of Y, moved 0.75 Å)"], "bonding": "shortest distance across 2.31 Å (Y–N, the film's atom first); contacts within 1.17 times their covalent radii and 0.7 Å of both atoms' shortest: Y–N 9.3 per nm² at 2.31–3.03 Å, Y–Ti 7.4 per nm² at 2.83–3.25 Å", "structure": {"cell_A": [[-5.986, 5.986, 0.0], [-8.979, -8.979, 0.0], [0.0, 0.0, 40.32]], "symbols": "Ti N Ti N Ti N Ti N Ti N Ti N Ti N Ti N Ti N Ti N Ti N Ti N Ti N Ti N Ti N Ti N Ti N Ti N Ti N Ti N Ti N Ti N Ti N Ti N Ti N Ti N Ti N Ti N Ti N Ti N Ti N Ti N Ti N Ti N Ti N Ti N Ti N Ti N Ti N Ti N Ti N Ti N Ti N Ti N Ti N Ti N Ti N Ti N Ti N Ti N Ti N Ti N Ti N Ti N Ti N Ti N Ti N Ti N Ti N Ti N Ti N Ti N Ti N Ti N Ti N Ti N Ti N Ti N Ti N Ti N Ti N Ti N Y Y Si Si Y Y Y Y Si Si Si Si Y Y Y Y Y Y Si Si Y Y Y Y Si Si Si Si Y Y Y Y Y Y Si Si Y Y Y Y Si Si Si Si Y Y Y Y Y Y Si Si Y Y Y Y Si Si Si Si Y Y Y Y", "substrate_atoms": 144, "positions_from_the_learned_potential_A": [[-10.48, -1.5, 7.53], [-11.97, -2.99, 7.35], [-11.97, -3.0, 9.53], [-10.48, -1.5, 9.51], [-10.48, -1.5, 11.61], [-11.97, -2.99, 11.64], [-11.97, -2.99, 13.76], [-10.47, -1.49, 13.74], [-10.48, -1.5, 15.88], [-11.96, -3.0, 15.85], [-12.01, -2.98, 17.88], [-10.48, -1.54, 18.06], [-7.48, -4.49, 7.53], [-8.98, -5.99, 7.35], [-8.98, -5.99, 9.53], [-7.48, -4.49, 9.51], [-7.48, -4.49, 11.61], [-8.98, -5.99, 11.64], [-8.98, -5.98, 13.72], [-7.48, -4.48, 13.73], [-7.46, -4.47, 15.87], [-8.98, -5.99, 15.76], [-9.03, -6.06, 17.68], [-7.55, -4.55, 18.02], [-7.48, -1.5, 7.53], [-8.98, -2.99, 7.35], [-8.98, -3.0, 9.53], [-7.48, -1.5, 9.51], [-7.48, -1.5, 11.61], [-8.98, -2.99, 11.64], [-8.97, -2.99, 13.76], [-7.48, -1.49, 13.74], [-7.47, -1.48, 15.88], [-8.98, -3.0, 15.83], [-8.99, -3.03, 17.79], [-7.53, -1.47, 18.06], [-7.48, 1.49, 7.53], [-8.98, -0.0, 7.35], [-8.98, -0.0, 9.53], [-7.48, 1.49, 9.51], [-7.48, 1.5, 11.61], [-8.98, -0.0, 11.64], [-8.98, 0.01, 13.77], [-7.49, 1.5, 13.75], [-7.5, 1.49, 15.89], [-8.99, 0.0, 15.86], [-9.01, -0.01, 17.9], [-7.44, 1.48, 18.09], [-10.48, 1.49, 7.53], [-11.97, -0.0, 7.35], [-5.99, -5.99, 9.53], [-10.48, 1.49, 9.51], [-4.49, -4.49, 11.61], [-11.97, -0.0, 11.64], [-5.98, -5.98, 13.76], [-4.49, -4.48, 13.76], [-4.5, -4.46, 15.96], [-5.97, -5.97, 15.86], [-12.03, -0.08, 17.88], [-4.52, -4.49, 18.07], [-4.49, -1.5, 7.53], [-5.98, -2.99, 7.35], [-5.99, -3.0, 9.53], [-4.49, -1.5, 9.51], [-4.49, -1.5, 11.61], [-5.99, -2.99, 11.64], [-5.98, -2.99, 13.78], [-4.49, -1.5, 13.76], [-4.49, -1.52, 15.95], [-5.99, -2.99, 15.92], [-6.09, -2.96, 18.03], [-4.47, -1.48, 18.08], [-4.49, 1.49, 7.53], [-5.98, -0.0, 7.35], [-5.99, -0.0, 9.53], [-4.49, 1.49, 9.51], [-4.49, 1.5, 11.61], [-5.99, -0.0, 11.64], [-5.99, -0.0, 13.77], [-4.49, 1.49, 13.74], [-4.49, 1.51, 15.89], [-5.98, 0.0, 15.86], [-5.98, 0.02, 17.9], [-4.48, 1.55, 18.07], [-4.49, 4.49, 7.53], [-5.98, 2.99, 7.35], [-5.99, 2.99, 9.53], [-4.49, 4.49, 9.51], [-4.49, 4.49, 11.61], [-5.99, 2.99, 11.64], [-6.0, 2.99, 13.76], [-4.49, 4.48, 13.73], [-13.43, -4.5, 15.85], [-5.98, 3.0, 15.84], [-5.97, 3.03, 17.81], [-13.48, -4.45, 18.22], [-7.48, 4.49, 7.53], [-8.98, 2.99, 7.35], [-3.0, -3.0, 9.53], [-7.48, 4.49, 9.51], [-1.5, -1.5, 11.61], [-8.98, 2.99, 11.64], [-3.0, -2.99, 13.78], [-7.49, 4.48, 13.74], [-1.52, -1.51, 15.88], [-3.0, -2.99, 15.93], [-8.89, 2.98, 18.06], [-7.42, 4.55, 18.02], [-1.5, 1.49, 7.53], [-2.99, -0.0, 7.35], [-3.0, -0.0, 9.53], [-1.5, 1.49, 9.51], [-1.5, 1.5, 11.61], [-2.99, -0.0, 11.64], [-3.0, -0.01, 13.76], [-1.5, 1.49, 13.69], [-1.54, 1.49, 15.76], [-3.01, -0.01, 15.86], [-2.95, 0.08, 17.87], [-10.43, -7.5, 17.9], [-10.48, -4.49, 7.53], [-11.97, -5.99, 7.35], [-3.0, 2.99, 9.53], [-10.48, -4.49, 9.51], [-10.48, -4.49, 11.61], [-2.99, 2.99, 11.64], [-3.0, 2.99, 13.76], [-10.47, -4.49, 13.73], [-10.5, -4.48, 15.85], [-3.0, 2.99, 15.85], [-11.92, -6.0, 17.89], [-10.45, -4.53, 18.2], [-13.47, -1.5, 7.53], [-14.96, -2.99, 7.35], [-0.0, -0.0, 9.53], [-13.47, -1.5, 9.51], [-7.48, -7.48, 11.61], [-5.99, 5.98, 11.64], [-5.99, 5.98, 13.73], [-13.46, -1.5, 13.69], [-13.42, -1.5, 15.76], [-14.96, -2.99, 15.76], [-14.9, -2.93, 17.68], [-7.51, -7.48, 17.89], [-2.85, 2.15, 32.97], [-7.67, 2.46, 32.97], [-4.85, 4.13, 32.77], [-5.68, 0.46, 32.77], [-0.41, -0.31, 31.13], [-4.13, -1.07, 31.13], [-5.26, 2.3, 30.44], [-12.0, -4.43, 30.43], [-8.21, 3.01, 30.15], [-2.31, 1.6, 30.16], [-5.32, 4.61, 28.47], [-5.2, -0.0, 28.47], [-2.27, -0.69, 28.06], [-9.0, -7.42, 28.06], [-7.11, 1.91, 27.4], [-3.41, 2.7, 27.4], [-5.6, 4.89, 25.62], [-4.92, -0.27, 25.62], [-1.79, 1.07, 25.62], [-2.75, -2.44, 25.62], [-3.39, 2.69, 23.81], [-7.1, 1.97, 23.76], [-2.34, -0.63, 23.23], [-8.97, -7.45, 23.0], [-5.25, 0.04, 22.83], [-5.31, 4.54, 22.75], [-2.24, 1.56, 21.14], [-8.33, 2.96, 21.17], [-4.92, 1.95, 20.49], [-12.03, -4.42, 20.77], [-4.38, -1.26, 20.37], [-6.73, 5.11, 20.26], [-7.34, -2.34, 32.97], [-12.16, -2.02, 32.97], [-9.34, -0.36, 32.77], [-10.17, -4.03, 32.77], [-4.9, -4.79, 31.13], [-8.62, -5.56, 31.13], [-9.75, -2.19, 30.44], [-7.51, 0.06, 30.43], [-12.7, -1.48, 30.15], [-6.8, -2.89, 30.16], [-9.81, 0.12, 28.47], [-9.69, -4.49, 28.47], [-6.76, -5.18, 28.06], [-4.51, -2.93, 28.06], [-11.6, -2.58, 27.4], [-7.9, -1.79, 27.4], [-10.09, 0.4, 25.62], [-9.41, -4.76, 25.62], [-6.28, -3.42, 25.62], [-7.24, -6.93, 25.62], [-7.89, -1.82, 23.75], [-11.6, -2.55, 23.81], [-6.73, -5.2, 23.25], [-4.5, -2.95, 23.36], [-9.74, -4.45, 22.75], [-9.79, 0.06, 22.83], [-6.74, -2.85, 21.15], [-12.7, -1.38, 21.13], [-10.01, -1.89, 20.47], [-7.52, 0.12, 20.66], [-8.33, -5.04, 20.26], [-4.7, -4.67, 20.38]], "relaxed_positions_A": [[-10.48, -1.5, 7.53], [-11.97, -2.99, 7.35], [-11.97, -3.0, 9.53], [-10.48, -1.5, 9.51], [-10.48, -1.5, 11.61], [-11.97, -2.99, 11.64], [-11.97, -2.99, 13.76], [-10.47, -1.49, 13.73], [-10.48, -1.49, 15.86], [-11.96, -3.0, 15.86], [-12.01, -2.97, 17.88], [-10.48, -1.54, 18.08], [-7.48, -4.49, 7.53], [-8.98, -5.99, 7.35], [-8.98, -5.99, 9.53], [-7.48, -4.49, 9.51], [-7.48, -4.49, 11.61], [-8.98, -5.99, 11.64], [-8.98, -5.98, 13.74], [-7.48, -4.48, 13.72], [-7.47, -4.49, 15.86], [-8.98, -5.99, 15.77], [-9.04, -6.06, 17.7], [-7.54, -4.54, 18.04], [-7.48, -1.5, 7.53], [-8.98, -2.99, 7.35], [-8.98, -3.0, 9.53], [-7.48, -1.5, 9.51], [-7.48, -1.5, 11.61], [-8.98, -2.99, 11.64], [-8.97, -2.99, 13.77], [-7.48, -1.5, 13.73], [-7.47, -1.48, 15.86], [-8.98, -2.99, 15.86], [-8.98, -3.01, 17.84], [-7.51, -1.47, 18.05], [-7.48, 1.49, 7.53], [-8.98, -0.0, 7.35], [-8.98, -0.0, 9.53], [-7.48, 1.49, 9.51], [-7.48, 1.5, 11.61], [-8.98, -0.0, 11.64], [-8.97, -0.0, 13.77], [-7.49, 1.5, 13.73], [-7.5, 1.49, 15.87], [-8.99, 0.0, 15.87], [-8.99, -0.03, 17.9], [-7.47, 1.47, 18.08], [-10.48, 1.49, 7.53], [-11.97, -0.0, 7.35], [-5.99, -5.99, 9.53], [-10.48, 1.49, 9.51], [-4.49, -4.49, 11.61], [-11.97, -0.0, 11.64], [-5.98, -5.98, 13.77], [-4.49, -4.48, 13.75], [-4.51, -4.47, 15.92], [-5.98, -5.98, 15.86], [-12.03, -0.08, 17.87], [-4.52, -4.5, 18.06], [-4.49, -1.5, 7.53], [-5.98, -2.99, 7.35], [-5.99, -3.0, 9.53], [-4.49, -1.5, 9.51], [-4.49, -1.5, 11.61], [-5.99, -2.99, 11.64], [-5.99, -2.99, 13.79], [-4.49, -1.5, 13.75], [-4.48, -1.51, 15.92], [-5.99, -2.99, 15.91], [-6.09, -2.95, 17.98], [-4.48, -1.48, 18.06], [-4.49, 1.49, 7.53], [-5.98, -0.0, 7.35], [-5.99, -0.0, 9.53], [-4.49, 1.49, 9.51], [-4.49, 1.5, 11.61], [-5.99, -0.0, 11.64], [-5.99, 0.0, 13.77], [-4.49, 1.49, 13.73], [-4.49, 1.5, 15.86], [-5.98, 0.0, 15.87], [-5.99, 0.04, 17.9], [-4.49, 1.54, 18.08], [-4.49, 4.49, 7.53], [-5.98, 2.99, 7.35], [-5.99, 2.99, 9.53], [-4.49, 4.49, 9.51], [-4.49, 4.49, 11.61], [-5.99, 2.99, 11.64], [-5.99, 2.99, 13.77], [-4.49, 4.49, 13.72], [-13.45, -4.51, 15.84], [-5.99, 2.99, 15.86], [-5.99, 3.01, 17.85], [-13.46, -4.45, 18.18], [-7.48, 4.49, 7.53], [-8.98, 2.99, 7.35], [-3.0, -3.0, 9.53], [-7.48, 4.49, 9.51], [-1.5, -1.5, 11.61], [-8.98, 2.99, 11.64], [-2.99, -3.0, 13.79], [-7.49, 4.48, 13.73], [-1.51, -1.5, 15.86], [-3.0, -2.99, 15.92], [-8.89, 2.96, 17.99], [-7.43, 4.54, 18.04], [-1.5, 1.49, 7.53], [-2.99, -0.0, 7.35], [-3.0, -0.0, 9.53], [-1.5, 1.49, 9.51], [-1.5, 1.5, 11.61], [-2.99, -0.0, 11.64], [-3.0, -0.0, 13.77], [-1.5, 1.5, 13.69], [-1.53, 1.49, 15.76], [-3.0, -0.01, 15.86], [-2.95, 0.08, 17.87], [-10.44, -7.49, 17.89], [-10.48, -4.49, 7.53], [-11.97, -5.99, 7.35], [-3.0, 2.99, 9.53], [-10.48, -4.49, 9.51], [-10.48, -4.49, 11.61], [-2.99, 2.99, 11.64], [-2.99, 2.99, 13.76], [-10.48, -4.49, 13.72], [-10.49, -4.47, 15.83], [-3.0, 3.0, 15.86], [-11.92, -6.0, 17.89], [-10.47, -4.53, 18.17], [-13.47, -1.5, 7.53], [-14.96, -2.99, 7.35], [-0.0, -0.0, 9.53], [-13.47, -1.5, 9.51], [-7.48, -7.48, 11.61], [-5.99, 5.98, 11.64], [-5.99, 5.98, 13.74], [-13.47, -1.5, 13.69], [-13.43, -1.49, 15.76], [-14.96, -2.99, 15.78], [-14.9, -2.92, 17.7], [-7.51, -7.48, 17.88], [-2.84, 2.14, 33.01], [-7.66, 2.46, 33.01], [-4.84, 4.13, 32.81], [-5.67, 0.46, 32.81], [-0.4, -0.31, 31.16], [-4.12, -1.08, 31.17], [-5.25, 2.29, 30.48], [-11.99, -4.44, 30.47], [-8.2, 3.0, 30.19], [-2.3, 1.59, 30.19], [-5.32, 4.61, 28.51], [-5.19, -0.01, 28.51], [-2.26, -0.69, 28.1], [-9.0, -7.43, 28.09], [-7.11, 1.9, 27.44], [-3.4, 2.69, 27.44], [-5.59, 4.88, 25.66], [-4.92, -0.28, 25.66], [-1.78, 1.07, 25.66], [-2.74, -2.45, 25.66], [-3.37, 2.68, 23.82], [-7.09, 1.95, 23.8], [-2.32, -0.66, 23.26], [-8.98, -7.45, 23.01], [-5.24, 0.01, 22.84], [-5.3, 4.54, 22.77], [-2.19, 1.56, 21.09], [-8.33, 2.96, 21.26], [-4.9, 1.92, 20.54], [-12.03, -4.43, 20.74], [-4.36, -1.29, 20.36], [-6.71, 5.11, 20.27], [-7.33, -2.35, 33.01], [-12.15, -2.03, 33.01], [-9.33, -0.36, 32.81], [-10.16, -4.03, 32.81], [-4.89, -4.8, 31.16], [-8.61, -5.57, 31.17], [-9.74, -2.2, 30.48], [-7.5, 0.05, 30.47], [-12.69, -1.48, 30.19], [-6.79, -2.9, 30.19], [-9.81, 0.12, 28.51], [-9.68, -4.5, 28.51], [-6.75, -5.18, 28.1], [-4.51, -2.94, 28.09], [-11.6, -2.59, 27.44], [-7.89, -1.8, 27.44], [-10.08, 0.39, 25.66], [-9.41, -4.77, 25.66], [-6.27, -3.42, 25.66], [-7.23, -6.94, 25.66], [-7.88, -1.82, 23.79], [-11.61, -2.56, 23.82], [-6.72, -5.2, 23.27], [-4.51, -2.95, 23.38], [-9.73, -4.46, 22.77], [-9.78, 0.07, 22.84], [-6.73, -2.87, 21.22], [-12.74, -1.41, 21.09], [-10.04, -1.88, 20.54], [-7.51, 0.12, 20.67], [-8.36, -5.07, 20.26], [-4.72, -4.67, 20.36]], "largest_force_eV_per_A": 0.062}, "run_times": ["structure search with the learned potential PET-MAD and D3 (208 atoms): 322 s on 16 vCPUs (AMD EPYC).", "r²SCAN+rVV10 relaxation of a slab in our DFT code, 7 runs (64 to 208 atoms): 55 to 1,074 s each on 16 vCPUs (AMD EPYC).", "r²SCAN+rVV10 single point of a slab in our DFT code, 3 runs (208 atoms): 312 to 440 s each on 60 vCPUs (Intel Xeon).", "r²SCAN+rVV10 single point of a slab in our DFT code, 4 runs (64 to 144 atoms): 71 to 200 s each on 16 vCPUs (AMD EPYC, Intel Xeon)."]}